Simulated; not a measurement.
{"formula": "LaCo4Ge2", "space_group": "P4_2/mnm", "property": "electric field gradients and quadrupole couplings", "method": {"name": "r²SCAN", "program": "dft", "known_error": "In our tests on 74 crystals, none a known magnet or with a U, 83 quadrupole couplings lay typically 10% from the measured ones, but small ones can be far off, and in four salts with nearly degenerate d orbitals Fe's Mössbauer splittings were mostly 1.6 to 3 times too large."}, "notes": ["The gradients are for atoms at rest. Vzz is the tensor's principal value of largest size. A coupling is the size of eQVzz/h, for the isotope's tabulated quadrupole moment Q (Stone, IAEA, INDC(NDS)-0833, 2021).", "The gradients are those of the magnetic state, whose order, uneven filling of the orbitals or slight distortion can give a site a gradient or an asymmetry that the structure's symmetry forbids. Where it makes a site's atoms differ, the largest is given. An NQR line leaves out the hyperfine field of that order, which would split it.", "The remaining notes are on the crystal's structure and ground state.", "r²SCAN puts the magnetic metals Cr, Fe and Co too low in energy beside many of their compounds, so one that has been made can seem unstable, most of all where that element is among its competing phases.", "r²SCAN can give a metal moments that are too large, or that the real one lacks, and can choose the wrong order."], "caution": "Some of these results are doubtful; see the notes after them.", "structure": {"cell": {"a": 7.655, "c": 3.669}, "sites": [["La", "2a", 0, 0, 0], ["Co", "8i", 0.1463, 0.5748, 0], ["Ge", "4f", 0.279, 0.279, 0]], "relaxed_in": "r²SCAN", "starting_structure": "a guess, made by putting other elements into a known structure and scaling its cell"}, "values": {"sites": {"La": {"Vzz_1e21_V_per_m2": 2.8, "asymmetry": 0.64, "isotope": "139La", "quadrupole_coupling_size_MHz": 14.0, "highest_NQR_line_MHz": 2.86}, "Co": {"Vzz_1e21_V_per_m2": 2.42, "asymmetry": 0.87, "Vzz_axis": "along c", "isotope": "59Co", "quadrupole_coupling_size_MHz": 24.6, "highest_NQR_line_MHz": 4.84}, "Ge": {"Vzz_1e21_V_per_m2": -2.01, "asymmetry": 0.71, "isotope": "73Ge", "quadrupole_coupling_size_MHz": 9.53, "highest_NQR_line_MHz": 1.52}}}, "ground_state": {"method": "r²SCAN", "program": "dft", "energy_above_hull_meV_per_atom": 180, "magnetic_order": "ferromagnetic"}, "notes_on_the_results": {"notes": ["By Löwdin's projections, Co's d orbitals hold 7.78 electrons, and dxy + dx²−y² − (dxz + dyz)/2 − dz² is +0.08, with z along the axis of Vzz. These counts move charge from anions to cations, so they compare only between sites with like neighbours, and to about 0.03 electron. A positive imbalance makes Vzz more positive, but uneven p orbitals, which aren't counted, often outweigh it.", "At La and Ge, a coarser mesh of k-points may change the gradient by up to a quarter, or by 0.04 × 10²¹ V/m² where it is small.", "Where the asymmetry is near 1, Vzz's sign and axis say little."]}, "run_times": {"this_property": ["r²SCAN single point with electric field gradients, with its SCF unconverged, 2 runs (14 atoms, 882 k-points, spin-polarised): 2.4 to 5.2 min each on 16 vCPUs (AMD EPYC).", "r²SCAN single point with electric field gradients, 2 runs (14 atoms, spin-polarised): 3.6 min (400 k-points) and 11 min (882 k-points) on 16 vCPUs.", "r²SCAN single point (14 atoms, 400 k-points, spin-polarised): 6.3 min on 16 vCPUs (Intel Xeon).", "Together these used 7.7 vCPU-hours."]}}